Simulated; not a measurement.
{"formula": "Sr2MnTiO5", "space_group": "Ima2", "property": "altermagnetism and spin splitting", "method": {"name": "r²SCAN+U (U = 1.7 eV on Mn and 1.4 eV on Ti)", "program": "dft", "known_error": "Its classing of a given order agreed with a second analysis for all 137 antiferromagnets in our tests, so it is as sure as the calculated order and structure."}, "notes": ["In the calculated order, spins are opposed in all of the Mn–Mn pairs at 3.52 Å and in none at 4.42 Å. The real crystal's pattern can be another.", "The remaining notes are on the crystal's structure and ground state.", "In our tests on oxides of divalent Mn or Ni, the gap in r²SCAN with a U was mostly too narrow, by up to 1.8 eV.", "r²SCAN+U can choose the wrong magnetic order, or give one to a crystal that really has none."], "structure": {"cell": {"a": 15.899, "b": 5.599, "c": 5.548}, "sites": [["Sr", "8c", 0.113, 0.0101, 0], ["Mn", "4b", 0.25, 0.5572, 0.028], ["Ti", "4a", 0, 0, 0.4986], ["O", "4b", 0.25, 0.6088, 0.3879], ["O", "8c", 0.0069, 0.7464, 0.2439], ["O", "8c", 0.1241, 0.0329, 0.4828]], "relaxed_in": "r²SCAN+U (U = 1.7 eV on Mn and 1.4 eV on Ti)", "starting_structure": "a calculated one from the Materials Project"}, "values": {"is_altermagnet": false, "largest_spin_moment_within_a_sphere_μB": 3.93, "best_other_order_less_best_altermagnet_meV_per_magnetic_atom": -2.6}, "ground_state": {"method": "r²SCAN+U", "program": "dft", "energy_above_hull_meV_per_atom": 42, "magnetic_order": "antiferromagnetic"}, "notes_on_the_results": {"notes": ["It isn't an altermagnet, since a translation takes one spin's atoms to the other's, which makes the two spins' bands the same at every k-point. Of the orders that were searched, the best altermagnet lies 2.6 meV per Mn higher. That compares the best order of each sort on the structure and k-points of the search's rougher runs, and so leaves out what each gains by relaxing."]}}